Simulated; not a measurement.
{"formula": "BaHfN2", "space_group": "P4/nmm", "property": "Seebeck coefficient against doping and temperature", "of": {"carriers": "holes"}, "method": {"name": "Boltzmann equation at a constant relaxation time, on HSE06's bands with spin–orbit coupling, as our own script fitted them to its levels and r²SCAN's", "program": "The DFT code and BoltzTraP2 26.3.1", "known_error": "In our only tests with gaps over 1 eV in r²SCAN, on three oxides and TiCoSb, whose gaps reach 2.2 eV, it fell short of all 14 measured coefficients, typically by a third. Our checks add no k-points between the lines that a note describes, so a value can occasionally be off by several times what they show, above all where many bands cross near an edge, as in a supercell."}, "notes": ["Each mass is that of one parabolic band with as many holes and the same conductivity or Seebeck coefficient.", "The values without an axis are for grains of all orientations side by side.", "While one sign of carrier conducts, the coefficient depends on how the relaxation time changes with energy, and not on its length. The second set of values has scattering in proportion to the density of states, which in doped crystals missed measurements by more, nearly always falling short, and sometimes had the wrong sign.", "Doping only moves the Fermi level in the static crystal's bands, which is crude at 10²¹ per cm³. Phonon drag and polarons are left out, and whether the crystal can be so doped or so heated isn't calculated.", "The remaining notes are on the crystal's structure and ground state.", "The gap in r²SCAN is typically 20 to 30% too narrow, by our tests."], "caution": "Some of these results are doubtful; see the notes after them.", "values": {"net_doping_per_cm3": [1e+18, 1e+19, 1e+20, 1e+21], "seebeck_coefficient_microvolt_per_K": {"300 K": [533, 343, 195, 79], "600 K": [689, 492, 302, 137], "900 K": [754, 556, 360, 178]}, "seebeck_coefficient_with_scattering_by_density_of_states_microvolt_per_K": {"300 K": [411, 217, 62, 48], "600 K": [554, 358, 179, 84], "900 K": [645, 448, 259, 118]}, "seebeck_coefficient_by_axis_microvolt_per_K": {"a": {"300 K": [532, 342, 196, 81], "600 K": [691, 494, 304, 138], "900 K": [756, 558, 362, 179]}, "c": {"300 K": [541, 350, 191, 43], "600 K": [661, 463, 271, 100], "900 K": [719, 520, 325, 146]}}, "conductivity_over_relaxation_time_1e18_per_ohm_m_s": {"300 K": [0.044, 0.43, 3.9, 33], "600 K": [0.036, 0.36, 3.5, 32], "900 K": [0.033, 0.33, 3.2, 30]}, "conductivity_over_relaxation_time_by_axis_1e18_per_ohm_m_s": {"a": {"300 K": [0.062, 0.61, 5.5, 47], "600 K": [0.051, 0.51, 4.9, 46], "900 K": [0.047, 0.46, 4.6, 44]}, "c": {"300 K": [0.0082, 0.081, 0.77, 4.9], "600 K": [0.0061, 0.061, 0.59, 4.3], "900 K": [0.0048, 0.048, 0.46, 3.8]}}, "fermi_level_below_the_valence_band_top_eV": {"300 K": [-0.08, -0.02, 0.05, 0.18], "600 K": [-0.25, -0.13, -0.01, 0.16], "900 K": [-0.45, -0.27, -0.09, 0.13]}, "conductivity_mass_in_electron_masses": {"300 K": [0.64, 0.65, 0.72, 0.85], "600 K": [0.79, 0.79, 0.81, 0.89], "900 K": [0.86, 0.87, 0.87, 0.93]}, "seebeck_mass_in_electron_masses": {"300 K": [1.4, 1.4, 2.0, 2.7], "600 K": [2.3, 2.3, 2.4, 2.7], "900 K": [2.5, 2.5, 2.5, 2.6]}, "highest_power_factor_over_relaxation_time_1e10_W_per_m_K2_s": {"300 K": 23, "600 K": 59, "900 K": 96}, "doping_at_that_power_factor_per_cm3": {"300 K": 5e+20, "600 K": 1e+21, "900 K": 1e+21}, "seebeck_coefficient_at_that_power_factor_microvolt_per_K": {"300 K": 110, "600 K": 139, "900 K": 178}, "gap_of_these_bands_eV": 2.21}, "structure": {"origin_choice": 2, "cell": {"a": 4.132, "c": 8.394}, "sites": [["Ba", "2c", 0.25, 0.25, 0.3486], ["Hf", "2c", 0.25, 0.25, 0.9145], ["N", "2a", 0.75, 0.25, 0], ["N", "2c", 0.25, 0.25, 0.679]], "relaxed_in": "r²SCAN", "starting_structure": "a calculated one from the Materials Project"}, "ground_state": {"method": "r²SCAN", "program": "dft", "energy_above_hull_meV_per_atom": 0, "magnetic_order": "none"}, "notes_on_the_results": {"notes": ["The bands are r²SCAN's, corrected by a fit to HSE06's own levels at 46 k-points. Near the edges the fit misses a point that is left out of it by about 3 meV, on average.", "The bands have a gap of 2.21 eV, against a gap of 1.60 eV in r²SCAN with spin–orbit coupling.", "Within 0.3 eV of their top, the valence bands have maxima at Z (one valley), at A (one valley, shared by 2 bands, 0.07 eV lower), at Z (one valley, 0.21 eV lower) and at Γ (one valley, 0.23 eV lower). Valleys with a barrier of under 15 meV between them count as one. Where two bands cross, the interpolation can make the crossing look like a valley.", "The sums count the calculated bands' states within 1.2 eV of the band edges, with BoltzTraP2's limit on the Fermi function's argument (fd._FD_XMAX) set to 60. For the second set, our script finds the mean squared velocity at each energy in bins of 0.005 meV, on up to eight randomly shifted k-meshes.", "BoltzTraP2 interpolated the bands from 360 k-points that symmetry leaves distinct, and misses further points near the edges by about 1 meV. The crystal's lattice planes lie up to 8.4 Å apart, so each k-point near a band edge was put on a line of 12 across the zone, at right angles to those planes. As a check, the sums were repeated with lines of half as many, and with a Fourier series that is smoother from one line to the next, each time with other random shifts. That changes the given tables of Seebeck coefficients and conductivities by 3% or less, with a coefficient's size taken as at least 86 μV/K and at most 500.", "The highest power factor is sought among the dopings of 10¹⁷ to 10²¹ per cm³ that give the coefficient the carriers' own sign, and leave the Fermi level within 0.5 eV of the gap. At 900 K it is still rising at one of those limits."]}, "run_times": {"this_property": ["r²SCAN+SOC single point with band energies, 5 runs (8 atoms, 64 k-points): from 13 s (bands at 40 k-points) to 20 s (bands at 109 k-points) on 16 vCPUs, summing to 80 s.", "r²SCAN+SOC single point with band energies, 2 runs (8 atoms, 64 k-points): 13 s (bands at 10 k-points) and 19 s (bands at 12 k-points) on 4 vCPUs (AMD EPYC).", "Gaussian-process model of a hybrid's correction to the bands, 3 runs: 2 s each on 4 vCPUs, summing to 6 s.", "HSE06+SOC single point with band energies, 2 runs (8 atoms, 32 k-points, light settings): 70 s (bands at 20 k-points) and 75 s (bands at 16 k-points) on 16 vCPUs (AMD EPYC).", "BoltzTraP2, band interpolation and Boltzmann transport, 3 runs (8 atoms, 9 bands): from 27 s (246 irreducible k-points) to 28 s (360 irreducible k-points) on 4 vCPUs (AMD EPYC), summing to 83 s.", "BoltzTraP2, band interpolation and search for valleys (8 atoms, 9 bands, 205 irreducible k-points): 6 s on 4 vCPUs (AMD EPYC).", "Together these used 68 vCPU-minutes."]}}